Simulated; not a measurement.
{"material": "amorphous In₆₇Zn₃₃ oxide", "nominal_atomic_percent": {"In": 28.69, "O": 57.17, "Zn": 14.13}, "how_its_cells_were_made": "The learned potential PET-MAD-S 1.6 cooled 6 melts of about 99 atoms (starting temperature 3100 to 3500 K) at 70 to 230 K/ps, with its pressure corrected to DFT's, to 45% of their starting temperature, and then to 300 K in a few ps. VASP, in r²SCAN+rVV10 without spin, then relaxed each glass's atoms and volume at 0 K. Springs kept the hot anions from pairing. So fast a quench leaves more disorder than a real glass has, and the composition may really crystallise or unmix.", "cell": "Number 2 of 6. One cell's values scatter about the glass's.", "atoms_in_the_cell": {"In": 28, "O": 56, "Zn": 14}, "structure": {"method": "A learned potential's quench, last relaxed in r²SCAN+rVV10 by our DFT code.", "cubic_cell_side_angstrom": 10.768, "positions_angstrom": {"In": [[0.22, 9.33, 3.62], [8.79, 3.67, 5.56], [6.85, 0.45, 1.03], [3.42, 7.29, 5.36], [10.53, 6.76, 10.07], [9.71, 2.02, 0.81], [7.61, 1.5, 8.51], [6.09, 0.32, 5.69], [4.51, 10.5, 8.69], [5.04, 7.27, 8.1], [4.92, 5.43, 1.8], [3.63, 0.78, 2.99], [4.89, 3.86, 8.73], [2.61, 4.46, 3.94], [4.44, 2.31, 0.52], [1.92, 10.18, 0.75], [0.23, 6.62, 5.44], [10.72, 1.16, 6.54], [9.07, 9.21, 7.22], [1.71, 3.53, 0.63], [5.66, 3.74, 5.33], [7.43, 4.72, 10.32], [8.31, 6.63, 2.52], [10.53, 3.99, 8.32], [9.91, 9.9, 10.18], [2.0, 6.88, 2.15], [7.28, 7.85, 10.48], [1.5, 9.26, 7.97]], "O": [[10.11, 2.2, 4.76], [1.39, 2.8, 7.37], [2.52, 10.72, 9.42], [0.83, 5.58, 3.49], [7.36, 10.59, 7.32], [5.46, 4.09, 0.13], [0.9, 8.56, 9.91], [8.23, 1.51, 2.31], [8.61, 3.86, 1.03], [1.08, 5.63, 0.65], [9.15, 7.44, 0.79], [2.61, 1.46, 1.2], [6.76, 6.23, 1.08], [0.08, 8.04, 6.99], [6.52, 9.19, 1.27], [9.17, 5.35, 9.23], [8.77, 8.52, 9.2], [8.41, 0.76, 10.32], [1.63, 0.13, 3.62], [9.76, 10.28, 5.17], [1.02, 8.61, 1.87], [9.69, 7.65, 3.93], [6.76, 7.52, 3.63], [3.74, 9.73, 1.76], [10.71, 0.15, 0.98], [1.76, 8.28, 4.72], [7.09, 2.18, 5.18], [2.84, 2.43, 4.41], [3.85, 5.66, 8.63], [5.63, 0.99, 10.02], [1.86, 0.25, 6.59], [10.43, 10.61, 8.2], [4.15, 3.64, 6.72], [1.15, 5.58, 8.74], [3.66, 6.89, 0.68], [3.25, 4.08, 1.92], [5.83, 4.26, 3.35], [6.88, 3.4, 8.68], [7.18, 4.88, 6.18], [2.18, 5.6, 5.75], [3.48, 8.66, 7.33], [7.18, 10.23, 4.13], [3.66, 6.34, 3.43], [7.92, 7.68, 6.38], [4.68, 0.98, 7.07], [8.62, 4.77, 3.61], [9.94, 5.14, 6.51], [9.24, 2.47, 7.43], [5.43, 1.51, 2.18], [6.74, 6.38, 8.97], [0.31, 2.7, 10.01], [4.48, 10.17, 4.48], [5.36, 8.77, 9.55], [5.12, 6.66, 6.14], [3.17, 3.04, 9.7], [0.36, 2.94, 2.15]], "Zn": [[5.76, 9.17, 3.17], [1.81, 1.73, 9.03], [6.77, 6.49, 5.21], [8.22, 6.06, 7.56], [8.6, 0.9, 4.12], [2.58, 6.07, 10.03], [0.93, 1.9, 3.65], [2.44, 4.77, 7.43], [2.65, 10.02, 5.2], [8.2, 8.69, 4.66], [7.39, 3.34, 2.61], [10.22, 4.53, 2.6], [4.62, 8.58, 0.59], [3.04, 1.95, 6.39]]}}, "density": {"method": "The volume that VASP's r²SCAN+rVV10 gave after the learned potential's quench.", "known_error": "It was 4% from the measured density (root mean square) in 45 oxide glasses and dense films.", "g_per_cm3": 6.68}, "thermal_conductivity": {"method": "Calculated by the harmonic theory of Allen and Feldman, in r²SCAN+rVV10 without spin, by our plane-wave PAW DFT code. That relaxed the cell's atoms again at its volume, to 0.003 eV/Å, and found its force constants by perturbation theory, at 500 eV and Γ. They were interpolated to 4×4×4 wavevectors, with the long-ranged forces of the Born charges. A mode's diffusivity sums its couplings to the others by the heat flux, and we gave that sum's delta function a Gaussian's standard deviation of 0.96 meV, which is four spacings of the lower half of the modes. The modes have Bose–Einstein statistics, and the structure is frozen at every temperature. Anharmonicity, the long free paths of sound waves, any electrons' heat and a film's interfaces are left out.", "known_error": "It usually reads low, and it failed its check on films. For about 55 bulk oxide glasses at room temperature, it gave a median 0.8 of the measured value, and 0.65 to 1.1 for eight in ten. About a quarter of those were measured as diffusivities, which we multiplied by our own heat capacities. For 19 oxide and nitride films the median was 0.8 too, but that range was 0.5 to 1.6, and it predicted the changes between one laboratory's films no better than assuming none. In–Zn and In–Ga–Zn oxides read 0.45 to 0.75, and no oxide of Hf or Zr could be checked. Other temperatures are nearly unchecked, and the cold values can be much lower still, as Si₃N₄'s was at 100 K.", "at_300_k_w_per_m_k": 0.837, "along_x_y_and_z_at_300_k_w_per_m_k": [0.858, 0.825, 0.826], "by_temperature_w_per_m_k": {"100 K": 0.485, "150 K": 0.628, "200 K": 0.725, "250 K": 0.792, "300 K": 0.837, "400 K": 0.89, "500 K": 0.919, "600 K": 0.935}}, "dielectric_response": {"method": "Perturbation theory in r²SCAN+rVV10 by our DFT code, on a shifted 2×2×2 mesh, with the ions' part from the harmonic modes at Γ. One soft mode can dominate that part in a cell.", "known_error": "These weren't themselves checked against measurements. In 356 oxide cells both constants were a median 2% above those of a method in VASP, whose static constant erred by about 25% against measured oxides. That one was 1.6 to 1.8 times too high for five of nine films with much La or Zr, and only 0.4 to 0.6 of the four highest measured constants, those of Nb₂O₅, SrTa₂O₆, LaLuO₃ and a bismuth borate.", "electronic_dielectric_constant": 4.62, "static_dielectric_constant": 23.9, "mean_born_charges_e": {"In": 3.24, "O": -2.16, "Zn": 2.17}}, "notes_on_the_results": {"remarks": ["3 of the 6 melts showed Bragg peaks at first, and ended amorphous only when cooled again, faster."]}, "run_times": ["r²SCAN+rVV10 relaxation, perturbation theory with a field and Allen–Feldman sums in our DFT code (98 atoms): 599 s on 16 vCPUs (AMD EPYC)."]}